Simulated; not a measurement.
{"formula": "K4Ti2(PO4)F9", "space_group": "P2_1/c", "property": "spin–orbit splittings at the band edges", "method": {"name": "r²SCAN with spin–orbit coupling", "program": "dft", "known_error": "In our tests on 11 semiconductors with no atom heavier than tellurium, r²SCAN's split-off energies were typically 5% under the measured ones (in Carrier and Wei, arXiv:cond-mat/0403409), while its gaps are usually too narrow, and its spin splittings have had only one test against measurement (Sakano et al., arXiv:1205.3005)."}, "notes": ["The bands, and so the gap, were made self-consistent with spin–orbit coupling, with no atom moved.", "The crystal has an inversion, which with time reversal keeps every level twofold, so no band's spins are split.", "Coordinates of k are in the reciprocal axes of the conventional cell.", "The remaining notes are on the crystal's structure and ground state.", "In a wide-gap oxide of Ti, V, Nb, Ta, Mo or W, the gap in r²SCAN is typically 0 to 15% below the measured edge of absorption, by our tests."], "values": {"r²SCAN_gap_without_the_coupling_eV": 3.63, "r²SCAN_gap_with_the_coupling_eV": 3.63, "valence_top_at": "zone-boundary point k = (0.5, 0, 0)", "conduction_bottom_at": "zone-boundary point k = (0.5, 0, 0)", "valence_spin_splitting_meV": 0, "valence_spin_splitting_coefficient_α_eV_Å": 0, "conduction_spin_splitting_meV": 0, "conduction_spin_splitting_coefficient_α_eV_Å": 0}, "structure": {"cell": {"a": 5.808, "b": 10.949, "c": 20.094, "beta": 105.89}, "sites": [["K", "4e", 0.1237, 0.2417, 0.1376], ["K", "4e", 0.3404, 0.0456, 0.8302], ["K", "4e", 0.3589, 0.0419, 0.3499], ["K", "4e", 0.4589, 0.7256, 0.4854], ["Ti", "2a", 0, 0, 0], ["Ti", "2c", 0, 0, 0.5], ["Ti", "4e", 0.2845, 0.7466, 0.7559], ["P", "4e", 0.0432, 0.7473, 0.0927], ["O", "4e", 0.0682, 0.6656, 0.5338], ["O", "4e", 0.1201, 0.6195, 0.073], ["O", "4e", 0.2031, 0.2501, 0.3976], ["O", "4e", 0.2392, 0.7139, 0.6591], ["F", "4e", 0.0575, 0.632, 0.7655], ["F", "4e", 0.0575, 0.6303, 0.241], ["F", "4e", 0.1506, 0.5372, 0.4312], ["F", "4e", 0.175, 0.5773, 0.9454], ["F", "4e", 0.2603, 0.1004, 0.5424], ["F", "4e", 0.2916, 0.0529, 0.0601], ["F", "4e", 0.3407, 0.7242, 0.3525], ["F", "4e", 0.4736, 0.127, 0.7211], ["F", "4e", 0.4735, 0.1373, 0.2404]], "relaxed_in": "r²SCAN", "starting_structure": "a measured one from the Crystallography Open Database"}, "ground_state": {"method": "r²SCAN", "program": "dft", "energy_above_hull_meV_per_atom": 0, "magnetic_order": "none"}, "notes_on_the_results": {"notes": ["Without the coupling, neither edge is a threefold level that lies clear of the other bands, so no split-off energy is given."]}, "run_times": {"this_property": ["r²SCAN+SOC single point with band energies (80 atoms, 8 k-points, with a search for the band edges over many further k-points): 2.2 min on 16 vCPUs (Intel Xeon)."]}}